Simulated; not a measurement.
{"formula": "In2Se2S", "space_group": "C2/m", "property": "point defect", "of": {"defect": "S vacancy"}, "method": {"name": "r²SCAN+rVV10 supercell at one k-point, searched from several starting structures in PBEsol, corrected for its size, and set against HSE06's band edges", "program": "VASP 6.6.1, with our DFT code for the band edges and the permittivity, and pydefect 0.10.1 for the correction", "known_error": "Seven anion vacancies' levels were 0.6 eV from measured ones on average; formation energies were 0.5 eV off for Schottky and Frenkel pairs, nearly all in halides, and a like calculation of neutral oxygen vacancies was 0.8 eV off."}, "notes": ["Charges from +2 to 0 were calculated, in a supercell of 50 atoms whose images lie 10.4 Å apart. There, at one mean-value k-point, away from Γ, VASP relaxed eight defect structures with PBEsol, and then, with r²SCAN+rVV10, the best at each charge that the defect held. A relaxation stops, often at its first step in the second functional, once it is predicted to gain under 4 meV more in the first or 8 meV in the second, and that gain is counted. One that runs out of steps may have up to 50 meV left. The size correction (after Kumagai and Oba) uses a static permittivity of 8.2 to 15.2 by axis.", "Only the nearest neighbours are listed, so longer bonds may be left out.", "The remaining notes are on the crystal's structure and ground state.", "The gap in r²SCAN+rVV10 is typically 20 to 30% too narrow, by our tests."], "caution": "Some of these results are doubtful; see the notes after them.", "structure": {"cell": {"a": 20.118, "b": 3.967, "c": 6.797, "beta": 88.14}, "sites": [["In", "4i", 0.1189, 0, 0.4444], ["In", "4i", 0.3357, 0, -0.0011], ["Se", "4i", 0.1009, 0, 0.8141], ["Se", "4i", 0.4396, 0, 0.7226], ["S", "4i", 0.2209, 0, 0.2099]], "relaxed_in": "r²SCAN+rVV10", "starting_structure": "a calculated one from the Alexandria database"}, "values": {"host_band_gap_eV": 1.99, "stable_charges": [2, 0], "further_charges_may_be_stable": true, "transition_levels": [{"charges": "+2/0", "above_valence_band_eV": 0.96, "below_conduction_band_eV": 1.03}], "formation_energy_with_fermi_level_at_valence_band_top_eV": {"+2": -0.89, "0": 1.03}, "formation_energy_with_fermi_level_in_mid_gap_eV": 1.03, "growth_for_these_energies": {"favours_the_defect": "most", "chemical_potentials_from_elements_at_0_K_eV": {"S": -0.92}, "in_equilibrium_with": ["the phases into which the crystal would decompose, in its place", "solid In₂S₃ from the Materials Project", "solid In₂Se₃ (structure by analogy)", "solid InSe from the Materials Project"]}, "opposite_growth": {"chemical_potentials_from_elements_at_0_K_eV": {"S": -0.16}, "in_equilibrium_with": ["the phases into which the crystal would decompose, in its place", "elemental Se", "solid In₂S₃ from the Materials Project", "solid In₂Se₃ (structure by analogy)"], "adds_to_formation_energy_eV": 0.75}}, "ground_state": {"method": "r²SCAN+rVV10", "program": "our DFT code", "energy_above_hull_meV_per_atom": 45, "magnetic_order": "none"}, "notes_on_the_results": {"notes": ["The perfect crystal gains by a distortion that a defect or a carrier set off in another calculation, so it is probably unstable at 0 K, and these numbers are for the undistorted form.", "Aligned by the mean electrostatic potential, HSE06's valence-band top lies 0.28 eV below r²SCAN+rVV10's, and its conduction-band bottom 0.16 eV above r²SCAN+rVV10's, whose gap is 1.55 eV with the supercell's settings. Unless it is said below, a deep level stays put while those edges move, so its depth changes by that edge's shift.", "The level (+2/0) takes more than one electron at once (negative U), and there the charge +1 lies 0.48 eV higher with its electron self-trapped (and its self-interaction taken out).", "At a charge of +2, its 4 nearest In (at first 2.56 to 2.71 Å away) move by 0.3 to 0.6 Å outwards. At a charge of 0, one In atom nearby moves 1.2 Å towards the site, and then has 3 Se at 2.66 to 2.73 Å and 1 In at 3.01 Å, while one other In atom moves 1.1 Å towards the site.", "These energies put the crystal 45 meV per atom above its competing phases of other formulas, so it is taken as level with them, which narrows the chemical potentials' range or fixes them.", "The following capture's numbers are only for information, and aren't settled, since one of its two states is never stable. At a charge of +1 the defect can capture a hole from the valence-band top, which frees 1.44 eV. The atoms then move, by 7.9 amu^½ Å in mass-weighted distance, and give 0.94 eV to phonons, so the emission peaks at 0.50 eV. Of that relaxation, 0.15 eV is the correction for the cell's size, mostly for the ions' polarisation beyond it. The motion and its forces are only those within the cell. By the forces that set off that motion, the phonons' mean energy is 16 meV, and so the Huang–Rhys factor is 58. That makes the band 0.29 eV wide at half its height in the cold, and 0.53 eV at 300 K. The two states' parabolas cross 0.07 eV up, which is the classical barrier to capture without light. Any error in HSE06's gap passes into these energies. This capture is at the level (+2/+1), 1.44 eV above the valence-band top and 0.55 eV below the conduction-band bottom. That isn't among the levels above, since the state at a charge of +1 misses being stable by 0.48 eV where it comes nearest. In that state the electron traps itself. 40% of its orbital is on one In, with 26% in all on two Se and 21% in all on two S nearby. The In's 3 bonds to Se, of 2.64 Å, lengthen by between 0.11 and 0.17 Å, and its 2 bonds to S, of 2.70 Å, lengthen by 0.25 Å. The In moves 0.48 Å relative to those neighbours.", "At a charge of +2 at least one starting structure didn't settle, or rearranged the whole cell, and is left out. No run was made at a negative charge, since the search stops where PBEsol shows no level of the defect's own for more electrons, so such a state isn't ruled out.", "With the Fermi level at the valence-band top, the formation energy is 0.55 eV at a charge of +1. By these runs that charge is never stable.", "With the Fermi level less than 0.45 eV above the valence-band top its energy is below zero, so it would form until it had pushed the Fermi level back.", "The remaining notes are on the crystal's structure and ground state.", "The crystal's relaxation moved far from the starting structure."]}, "run_times": {"this_property": ["Our DFT code, r²SCAN single point, 2 runs (10 atoms): 8 s (36 k-points) and 16 s (144 k-points) on 4 vCPUs (AMD EPYC).", "Our DFT code, r²SCAN single point with band energies (10 atoms, 36 k-points, bands at 99 k-points): 9 s on 16 vCPUs (AMD EPYC).", "Our DFT code, r²SCAN single point with band energies, 2 runs (10 atoms, 36 k-points): 8 s (bands at 15 k-points) and 17 s (bands at 59 k-points) on 4 vCPUs (AMD EPYC).", "Our DFT code, HSE06 single point with band energies (10 atoms, 36 k-points, bands at 6 k-points): 94 s on 16 vCPUs (Intel Xeon).", "Our DFT code, r²SCAN single point with band energies (10 atoms, 100 k-points, bands at 4 k-points): 13 s on 4 vCPUs (Intel Xeon).", "Our DFT code, r²SCAN DFPT Γ-point phonons, permittivity and Born charges with their ground state (10 atoms, 60 k-points, 240-point k-mesh for the density and further k-points of its own for the field's response): 96 s on 16 vCPUs (Intel Xeon).", "pydefect, finite-size charge corrections, 13 runs: 2 to 5 s each on 4 vCPUs, summing to 43 s.", "Its runs, timed or not, include those on the perfect crystal, and any on an element, but not those behind its hull of competing phases."]}}